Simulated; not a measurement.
{"formula": "BaYAuS3", "space_group": "Cmcm", "property": "electric field gradients and quadrupole couplings", "method": {"name": "r²SCAN", "program": "dft", "known_error": "These runs use's own PAW data, which differ from the ground state's."}, "notes": ["The gradients are for atoms at rest. Vzz is the tensor's principal value of largest size. A coupling is the size of eQVzz/h, for the isotope's tabulated quadrupole moment Q (Stone, IAEA, INDC(NDS)-0833, 2021). A site's number counts its element's sites in the structure's order.", "Spin–orbit coupling is left out, which can move the gradients at and beside Au. In our tests it moved some heavy elements' by next to nothing, and Bi's in Bi₂Se₃ by over half.", "The remaining notes are on the crystal's structure and ground state.", "The gap in r²SCAN is typically 20 to 30% too narrow, by our tests."], "structure": {"cell": {"a": 4.102, "b": 13.726, "c": 10.343}, "sites": [["Ba", "4c", 0, 0.2541, 0.25], ["Y", "4a", 0, 0, 0], ["Au", "4c", 0, 0.5402, 0.25], ["S", "4c", 0, 0.9249, 0.25], ["S", "8f", 0, 0.3651, 0.5483]], "relaxed_in": "r²SCAN", "starting_structure": "a calculated one from the Open Quantum Materials Database"}, "values": {"sites": {"Ba": {"Vzz_1e21_V_per_m2": -2.82, "asymmetry": 0.16, "isotope": "137Ba", "quadrupole_coupling_size_MHz": 16.1, "highest_NQR_line_MHz": 8.09}, "Y": {"Vzz_1e21_V_per_m2": 3.06, "asymmetry": 0.14}, "Au": {"Vzz_1e21_V_per_m2": -14.0, "asymmetry": 0.76, "Vzz_axis": "along c", "isotope": "197Au", "quadrupole_coupling_size_MHz": 185, "highest_NQR_line_MHz": 101}, "S1": {"Vzz_1e21_V_per_m2": -5.73, "asymmetry": 0.5, "isotope": "33S", "quadrupole_coupling_size_MHz": 9.62, "highest_NQR_line_MHz": 5.01}, "S2": {"Vzz_1e21_V_per_m2": 9.04, "asymmetry": 0.12, "isotope": "33S", "quadrupole_coupling_size_MHz": 15.2, "highest_NQR_line_MHz": 7.6}}}, "ground_state": {"method": "r²SCAN", "program": "dft", "energy_above_hull_meV_per_atom": 72, "magnetic_order": "none"}, "notes_on_the_results": {"notes": ["By Löwdin's projections in the DFT code, Au's d orbitals hold 9.69 electrons, and dxy + dx²−y² − (dxz + dyz)/2 − dz² is +0.03, with z along the axis of Vzz. These counts move charge from anions to cations, so they compare only between sites with like neighbours, and to about 0.03 electron. A positive imbalance makes Vzz more positive, but uneven p orbitals, which aren't counted, often outweigh it.", "The gradient at Au is less sure than the known error says. Those of linear gold(I) were 11 to 38% too small, and those of square-planar gold(III) up to 1.9 mm/s off, most of all where the measured one is near zero."]}, "run_times": {"this_property": ["r²SCAN single point with electric field gradients (12 atoms, 144 k-points): 19 s on 4 vCPUs (Intel Xeon).", "r²SCAN single point (12 atoms, 144 k-points): 23 s on 4 vCPUs (AMD EPYC).", "Together these used 2.8 vCPU-minutes."]}}